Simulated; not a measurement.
{"formula": "Ti2Pd3", "space_group": "Cmcm", "property": "relaxed structure and formation energy", "method": {"name": "r²SCAN", "program": "dft", "known_error": "On alloys and other crystals with few anions or none in our tests, it missed measured formation enthalpies by 0.05 eV per atom and volumes by 1.5% on average."}, "notes": ["The hull is built from a list of measured and predicted phases of these elements, in the same method. Most of those were relaxed by a learned potential and then loosely by DFT, which in a few left the potential's cell as it was.", "In our tests the cohesive energies of 22 transition metals missed by 0.4 eV per atom on average, and a compound carries its elements' errors in proportion.", "The states at the Fermi level are averaged over about 0.1 eV.", "A label such as Pd1 counts that element's sites, in the structure's order.", "Our list of phases has no other structure of this formula, so none was compared."], "values": {"formation_energy_eV_per_atom": -0.616, "energy_above_hull_meV_per_atom": 0, "cohesive_energy_eV_per_atom": 4.95, "band_gap_eV": 0.0, "states_at_fermi_level_per_eV_per_atom": 0.67, "unenhanced_sommerfeld_coefficient_mJ_per_K2_per_mol_of_atoms": 1.58, "density_g_per_cm3": 8.94, "volume_Å3_per_atom": 15.41, "magnetic_order": "none", "dimensions_of_bonding": 3, "is_polar": false, "nearest_neighbours_Å": {"Ti–Pd": 2.61}, "neighbours": {"Ti": "9 Pd at 2.61 to 2.91 Å and 5 Ti (1 at 3.09, 2 at 3.16 and 2 at 3.42 Å)", "Pd1": "8 Ti (2 at 2.70, 4 at 2.79 and 2 at 2.91 Å) and 4 Pd (2 at 2.78 and 2 at 2.99 Å) [distorted anticuboctahedron]", "Pd2": "5 Ti at 2.61 to 2.82 Å and 7 Pd at 2.78 to 3.08 Å"}, "lowest_mixture_of_other_formulas": [{"formula": "Ti3Pd5", "space_group": "P4/mmm", "share_of_atoms": 0.914, "formation_energy_eV_per_atom": -0.63, "structure_is_from": "the Materials Project"}, {"formula": "Ti2Pd", "space_group": "I4/mmm", "share_of_atoms": 0.086, "formation_energy_eV_per_atom": -0.453, "structure_is_from": "the Materials Project"}], "energy_above_that_mixture_meV_per_atom": -1}, "measured": ["Measured at an unlisted temperature: a = 14.330 Å, b = 4.640 Å and c = 4.610 Å (Zeitschrift für Metallkunde 59, 724, 1968; COD 1522188). The relaxed volume is 0.6% larger. In the measured cell, the relaxed fractional coordinates put every atom within 0.19 Å of its measured place.", "Measured: volume 15.33 Å³/atom (diffraction)."], "structure": {"cell": {"a": 14.292, "b": 4.689, "c": 4.599}, "sites": [["Ti", "8g", 0.108, 0.2304, 0.25], ["Pd", "4c", 0, 0.704, 0.25], ["Pd", "8g", 0.1946, 0.7192, 0.25]], "relaxed_in": "r²SCAN", "before_relaxation": {"source": "a measured one from the Crystallography Open Database", "space_group": "Cmcm", "cell": {"a": 14.33, "b": 4.64, "c": 4.61}, "sites": [["Ti", "8g", 0.1, 0.2, 0.25], ["Pd", "4c", 0, 0.72, 0.25], ["Pd", "8g", 0.2, 0.72, 0.25]]}}, "notes_on_the_results": {"notes": ["DFT reaches this structure both by itself and after a learned potential has taken the relaxation's first steps. No distortion of lower symmetry was looked for, except any that an order of spins or orbitals brings, so the crystal may be unstable against one.", "The formation energy is relative to ω-Ti (lower in r²SCAN than its usual form) and fcc Pd (ferromagnetic in r²SCAN, unlike the real metal; the moments lower it by about 10 meV per atom).", "The relaxed crystal is itself among the listed phases, one from the Materials Project, and the Materials Project or the COD lists a sample in its space group.", "No lower state came from starting with parallel or opposed spins."]}, "run_times": {"relaxation_and_ground_state": ["r²SCAN single point, 10 runs (10 atoms): from 8 s (224 k-points, light settings) to 1.9 min (224 k-points, spin-polarised, light settings) on 4 vCPUs, summing to 6.6 min.", "r²SCAN single point, 3 runs (spin-polarised, light settings): from 20 s (10 atoms, 224 k-points) to 53 s (20 atoms, 112 k-points) on 16 vCPUs, summing to 96 s.", "r²SCAN relaxation, 3 runs (10 atoms, 7 steps): from 17 s (240 k-points) to 43 s (120 k-points, spin-polarised) on 16 vCPUs (AMD EPYC), summing to 95 s.", "r²SCAN single point with band energies (10 atoms, 288 k-points, bands at 245 k-points): 8 s on 16 vCPUs (AMD EPYC).", "Together these used 80 vCPU-minutes."]}}